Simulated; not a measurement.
{"formula": "Rb3Tb3TeS8", "space_group": "R-3m", "property": "band gap", "method": {"name": "HSE06, without phonons or spin–orbit coupling, but for the values that name the coupling", "program": "our DFT code", "known_error": "In our tests on six semiconductors with 4f electrons in the core, HSE06's gap was narrower than the measured one, mostly an edge of absorption, by 0.35 eV on average and by up to 0.6."}, "notes": ["HSE06's band edges were sought on its k-mesh, at points where the ground state's bands lie at or near their edges, and where its own levels pointed to a narrower gap. So a place that symmetry doesn't fix is usually taken from those bands, and is only rough.", "Real 4f levels can lie within the gap, and absorb light below it.", "Coordinates of k are in the reciprocal axes of the conventional cell.", "The remaining notes are on the crystal's structure and ground state.", "Tb is calculated as trivalent, with its 4f electrons held in the core, so their moment and levels are left out. Its PAW file is pslibrary's, regenerated with an added f projector that was set by agreement with VASP.", "The ground state's values with spin–orbit coupling are our DFT code's without it, plus the changes that VASP finds in r²SCAN, since our DFT code can't add it with our PAW files that hold 4f electrons in the core."], "values": {"band_gap_eV": 2.5, "gap_type": "indirect", "valence_top_at": "near k = (0.27, 0.37, 1)", "conduction_bottom_at": "zone-boundary point k = (0, 0, 1.5)", "least_direct_gap_eV": 2.64, "least_direct_gap_at": "zone-boundary point k = (0.5, 0, 0.5)", "band_gap_with_spin_orbit_eV": 2.43, "least_direct_gap_with_spin_orbit_eV": 2.57}, "structure": {"cell": {"a": 8.004, "c": 23.183}, "sites": [["Rb", "9d", 0.5, 0, 0.5], ["Tb", "9e", 0.5, 0, 0], ["Te", "3a", 0, 0, 0], ["S", "6c", 0, 0, 0.2691], ["S", "18h", 0.1622, 0.8378, 0.0633]], "relaxed_in": "r²SCAN+rVV10", "starting_structure": "a calculated one from the Alexandria database"}, "ground_state": {"method": "r²SCAN+rVV10", "program": "our DFT code", "energy_above_hull_meV_per_atom": 18, "band_gap_eV": 2.1, "band_gap_with_spin_orbit_eV": 2.03, "magnetic_order_without_4f_moments": "none"}, "notes_on_the_results": {"notes": ["The gap with spin–orbit coupling is HSE06's, less the 0.07 eV that the coupling takes from the gap in VASP's r²SCAN on this structure. That is only an estimate. The least direct gap with it is estimated in the same way. The coupling can't be added in our DFT code, since our PAW files with 4f electrons in the core are only scalar-relativistic."]}, "run_times": {"this_property": ["Our DFT code, HSE06 single point with band energies (15 atoms, 25 k-points, bands at 4 k-points): 3.1 min on 16 vCPUs (Intel Xeon)."]}}